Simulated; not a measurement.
{"formula": "Y3Sc2Sb3", "space_group": "P6_3/mcm", "property": "relaxed structure and formation energy", "method": {"name": "r²SCAN+rVV10", "program": "dft", "known_error": "On compounds with a large volume per atom in our tests, it missed measured formation enthalpies by 0.06 eV per atom and volumes by 1.7% on average. Its competing phases and elements may have used any of our builds. Put on one zero, their energies agreed within 0.13 meV per atom in nine of ten, but about one magnetic run in fifty ended in another state."}, "notes": ["A learned potential took the relaxation's first steps, and DFT finished it. No distortion of lower symmetry was looked for, except any that an order of spins or orbitals brings, so the crystal may be unstable against one.", "The values with spin–orbit coupling rest on a further run, with no atom moved and the spins started along c. All the others leave it out.", "The hull is built from a list of measured and predicted phases of these elements, in the same method. Most of those were relaxed by a learned potential and then loosely by DFT, which in a few left the potential's cell as it was.", "In our tests the cohesive energies of 22 transition metals missed by 0.4 eV per atom on average, and a compound carries its elements' errors in proportion.", "The states at the Fermi level are averaged over about 0.1 eV.", "The formation energy is relative to hcp Y (ferromagnetic in r²SCAN+rVV10, unlike the real metal; the moments lower that metal by about 40 meV per Y atom), hcp Sc (ferromagnetic in r²SCAN+rVV10, unlike the real metal; the moments lower that metal by about 40 meV per Sc atom) and rhombohedral Sb.", "Our list of phases has no other structure of this formula, so none was compared.", "r²SCAN+rVV10 can give a metal moments that are too large, or that the real one lacks, and can choose the wrong order."], "values": {"formation_energy_eV_per_atom": -1.09, "energy_above_hull_meV_per_atom": 33, "cohesive_energy_eV_per_atom": 4.82, "band_gap_eV": 0.0, "states_at_fermi_level_per_eV_per_atom": 0.58, "unenhanced_sommerfeld_coefficient_mJ_per_K2_per_mol_of_atoms": 1.36, "density_g_per_cm3": 5.92, "volume_Å3_per_atom": 25.33, "magnetic_order": "ferromagnetic", "kind_of_order_is_decided_in_this_method": true, "net_moment_μB_per_formula_unit": 1.54, "formation_energy_with_spin_orbit_eV_per_atom": -1.09, "band_gap_with_spin_orbit_eV": 0.0, "states_at_fermi_level_with_spin_orbit_per_eV_per_atom": 0.59, "dimensions_of_bonding": 3, "is_polar": false, "nearest_neighbours_Å": {"Y–Sb": 3.02, "Sc–Sc": 3.04}, "neighbours": {"Y": "5 Sb (2 at 3.02, 1 at 3.15 and 2 at 3.30 Å), 4 Sc at 3.69 Å and 6 Y (4 at 3.74 and 2 at 3.76 Å)", "Sc": "2 Sc at 3.04 Å, 6 Sb at 3.10 Å and 6 Y at 3.69 Å", "Sb": "5 Y (2 at 3.02, 1 at 3.15 and 2 at 3.30 Å) and 4 Sc at 3.10 Å"}, "shortest_distances_of_other_pairs_Å": {"Sb–Sb": 3.57}, "lowest_mixture_of_other_formulas": [{"formula": "YScSb", "space_group": "P4/nmm", "share_of_atoms": 0.75, "formation_energy_eV_per_atom": -1.03, "structure_is_by_analogy": true}, {"formula": "YSb", "space_group": "Fm-3m", "share_of_atoms": 0.25, "formation_energy_eV_per_atom": -1.405, "structure_is_from": "the Materials Project"}], "energy_above_that_mixture_meV_per_atom": 33}, "structure": {"cell": {"a": 8.768, "c": 6.088}, "sites": [["Y", "6g", 0.2476, 0, 0.25], ["Sc", "4d", "1/3", "2/3", 0], ["Sb", "6g", 0.6065, 0, 0.25]], "relaxed_in": "r²SCAN+rVV10", "before_relaxation": {"source": "a calculated one from the Alexandria database", "space_group": "P6_3/mcm", "cell": {"a": 8.8, "c": 6.117}, "sites": [["Y", "6g", 0.2469, 0, 0.25], ["Sc", "4d", "1/3", "2/3", 0], ["Sb", "6g", 0.6053, 0, 0.25]]}}, "notes_on_the_results": {"notes": ["The relaxed crystal is itself among the listed phases, one from Alexandria."]}, "run_times": {"relaxation_and_ground_state": ["The learned potential PET-MAD, first guess at the structure, which DFT may not use (16 atoms): 10 s on 4 vCPUs (AMD EPYC).", "r²SCAN+rVV10 single point, 2 runs (16 atoms): 17 s (175 k-points, light settings) and 35 s (36 k-points, spin-polarised) on 4 vCPUs (AMD EPYC).", "r²SCAN+rVV10 single point, 13 runs (spin-polarised): from 10 s (16 atoms, 175 k-points, light settings) to 2.6 min (32 atoms, 144 k-points, light settings) on 16 vCPUs, summing to 9.7 min.", "r²SCAN+rVV10 relaxation (16 atoms, 150 k-points, spin-polarised, 5 steps): 22 s on 16 vCPUs (AMD EPYC).", "r²SCAN+rVV10 single point, 5 runs (spin-polarised, light settings): from 47 s (16 atoms, 175 k-points) to 3.4 min (32 atoms, 126 k-points) on 16 vCPUs, summing to 11 min.", "r²SCAN+rVV10 single point with band energies (16 atoms, 288 k-points, bands at 78 k-points, spin-polarised): 54 s on 16 vCPUs (AMD EPYC).", "r²SCAN+rVV10 single point with density of states (16 atoms, 80 k-points, 640-point k-mesh for the density of states, spin-polarised): 34 s on 16 vCPUs (Intel Xeon).", "r²SCAN+rVV10+SOC single point with density of states (16 atoms, 80 k-points, 640-point k-mesh for the density of states): 55 s on 16 vCPUs (Intel Xeon).", "Together these used 6.3 vCPU-hours."]}}